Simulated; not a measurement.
{"formula": "La2Ni8RhAl", "space_group": "Cmmm", "property": "electric field gradients and quadrupole couplings", "method": {"name": "r²SCAN", "program": "our DFT code", "known_error": "In our tests on 74 crystals, none a known magnet or with a U, 83 quadrupole couplings lay typically 10% from the measured ones, but small ones can be far off, and in four salts with nearly degenerate d orbitals Fe's Mössbauer splittings were mostly 1.6 to 3 times too large."}, "notes": ["The gradients are for atoms at rest. Vzz is the tensor's principal value of largest size. A coupling is the size of eQVzz/h, for the isotope's tabulated quadrupole moment Q (Stone, IAEA, INDC(NDS)-0833, 2021). A site's number counts its element's sites in the structure's order.", "The gradients are those of the magnetic state, whose order, uneven filling of the orbitals or slight distortion can give a site a gradient or an asymmetry that the structure's symmetry forbids. Where it makes a site's atoms differ, the largest is given. An NQR line leaves out the hyperfine field of that order, which would split it."], "caution": "Some of these results are doubtful; see the notes after them.", "structure": {"cell": {"a": 5.001, "b": 8.756, "c": 8.046}, "sites": [["La", "4k", 0, 0, 0.2339], ["Ni", "4e", 0.25, 0.25, 0], ["Ni", "4f", 0.25, 0.25, 0.5], ["Ni", "8n", 0, 0.3243, 0.2536], ["Rh", "2b", 0.5, 0, 0], ["Al", "2c", 0.5, 0, 0.5]], "relaxed_in": "r²SCAN", "starting_structure": "a calculated one, made by putting other elements into a structure from the Materials Project or the Crystallography Open Database and relaxing it with the learned potential PET-OMat"}, "values": {"sites": {"La": {"Vzz_1e21_V_per_m2": 8.0, "asymmetry": 0.24, "isotope": "139La", "quadrupole_coupling_size_MHz": 39.8, "highest_NQR_line_MHz": 8.49}, "Ni1": {"Vzz_1e21_V_per_m2": -2.4, "asymmetry": 0.28, "isotope": "61Ni", "quadrupole_coupling_size_MHz": 9.41, "highest_NQR_line_MHz": 4.77}, "Ni2": {"Vzz_1e21_V_per_m2": 2.09, "asymmetry": 0.02, "isotope": "61Ni", "quadrupole_coupling_size_MHz": 8.19, "highest_NQR_line_MHz": 4.1}, "Ni3": {"Vzz_1e21_V_per_m2": -1.4, "asymmetry": 0.7, "isotope": "61Ni", "quadrupole_coupling_size_MHz": 5.47, "highest_NQR_line_MHz": 2.95}, "Rh": {"Vzz_1e21_V_per_m2": -10.1, "asymmetry": 0.31}, "Al": {"Vzz_1e21_V_per_m2": 2.74, "asymmetry": 0.79, "Vzz_axis": "along a", "isotope": "27Al", "quadrupole_coupling_size_MHz": 9.7, "highest_NQR_line_MHz": 2.65}}}, "ground_state": {"method": "r²SCAN", "program": "our DFT code", "energy_above_hull_meV_per_atom": 51, "magnetic_order": "ferromagnetic"}, "notes_on_the_results": {"notes": ["By Löwdin's projections, Al's p orbital along the axis of Vzz holds 0.74 electrons, and the two across it 0.89 each on average. These counts move charge from anions to cations, so they compare only between sites with like neighbours, and to about 0.03 electron. In our tests an imbalance of under 0.2 electron followed the gradient poorly.", "The gradient at Ni1, Ni2 and Ni3 is less sure than the known error says. In our repeats of gradients over 0.3 × 10²¹ V/m² that passed our other checks, our DFT code's and VASP's sizes differed by over a quarter at 17 of 48 sites of Ni and 12 of 44 of Ir, against 4% of all others.", "At La, Ni1, Ni2, Ni3 and Rh, a coarser mesh of k-points may change the gradient by up to a quarter, or by 0.04 × 10²¹ V/m² where it is small.", "The remaining notes are on the crystal's structure and ground state.", "DFT often gives a metal weak moments that the real one lacks, so this one's may not be real."]}, "run_times": {"this_property": ["Our DFT code, r²SCAN single point with electric field gradients, 2 runs (12 atoms, spin-polarised): 64 s (480 k-points) and 2.5 min (1,024 k-points) on 16 vCPUs (AMD EPYC).", "Our DFT code, r²SCAN single point (12 atoms, 480 k-points, spin-polarised): 66 s on 16 vCPUs (AMD EPYC).", "Together these used 74 vCPU-minutes."]}}